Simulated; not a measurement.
{"formula": "Cs2AgCuBr4Cl2", "space_group": "I4/mmm", "property": "optical response and colour of a metal", "method": {"name": "r²SCAN+U+rVV10 (U = 3 eV on Cu)", "program": "dft", "known_error": "In our tests on 21 metals, its reflectance near 633 nm missed the measured one by 4 percentage points in the median, but by 19 to 28 in copper, TiN and AuAl₂, and in an earlier test by 38 in VN."}, "notes": ["The spectrum is that of independent particles, without local fields or spin–orbit coupling. The free electrons' damping isn't calculated, but taken as 0.1 eV. The transitions between bands are smeared by 0.1 eV, and their lifetimes, which would smooth peaks and dips, are left out.", "A reflectance is a flat surface's at normal incidence, and the colour is that of its mirror reflection in daylight. They and ε are means over polarisations. The film is free-standing and has that mean ε, and the sunlight is AM1.5G. The sphere is far smaller than the wavelength, and a value for a range is a mean over photon energy. The dip is the lowest clear local minimum from 390 to 750 nm, and its place is only rough."], "caution": "Some of these results are doubtful; see the notes after them.", "structure": {"cell": {"a": 7.357, "c": 10.781}, "sites": [["Cs", "4d", 0, 0.5, 0.25], ["Ag", "2a", 0, 0, 0], ["Cu", "2b", 0, 0, 0.5], ["Br", "8h", 0.2706, 0.2706, 0], ["Cl", "4e", 0, 0, 0.2241]], "relaxed_in": "r²SCAN+U+rVV10 (U = 3 eV on Cu)", "starting_structure": "a calculated one from the Open Quantum Materials Database"}, "values": {"unscreened_plasma_energy_of_free_electrons_eV": null, "polarisation_of_plasmon_and_onset": "none, as they are those of the mean ε", "lowest_plasmon_eV": null, "interband_onset_eV": null, "reflectance_percent": {"450 nm": 6, "550 nm": 20, "633 nm": 15, "650 nm": 14}, "permittivity_at_633_nm": {"ε1": 1.6, "ε2": 2.6}, "dip_in_reflectance": {"wavelength_nm": 400, "reflectance_percent": 3}, "interband_ε2": {"0.5 eV": 20, "0.75 eV": 27, "1 eV": 8.9, "1.25 eV": 3.3, "1.5 eV": 2.7, "2 eV": 2.7, "3 eV": 0.5, "5 eV": 0.67}, "colour_CIELAB": {"L*": 50, "a*": -15, "b*": 31, "C*": 34}, "sunlight_absorbed_by_an_opaque_piece_percent": 68, "daylight_through_a_10_nm_film_percent": 76, "width_of_hyperbolic_range_eV": 0.6, "absorption_of_a_small_sphere_in_water_um2_per_um3": {"400 to 700 nm": 18, "700 to 1350 nm": 22}, "mean_interband_ε2_from_800_to_2500_nm": 12}, "ground_state": {"method": "r²SCAN+U+rVV10", "program": "dft", "energy_above_hull_meV_per_atom": 21, "magnetic_order": "none"}, "notes_on_the_results": {"notes": ["In this method it is a semimetal, whose few free carriers depend on how the Fermi level is smeared. Their plasma energy comes out about 0.6 eV (0.7 across c and 0.3 along c), which is too rough to count as a value, and the plasmon gets none either.", "The mean ε₂ of the transitions between bands is already over 1 at 0.3 eV, the lowest energy that is looked at, so no onset is given. But it falls under 1 higher up. Counting only energies below 5 eV, it stays there longest from 2.65 eV, and that stretch ends at 5.74 eV.", "Between 0.5 and 5 eV, a small sphere of it in water absorbs with its most prominent peak at 1.50 eV, where its cross-section for each volume is 51 μm² per μm³ and ε is −3.2 + 2.1i for the polarisation that absorbs most. The sphere's plasmon needs ε₁ near −3.5 and a small ε₂.", "From 1.04 eV to 1.64 eV the crystal is hyperbolic: ε₁ is negative for one polarisation and positive for another, and in both larger in size than ε₂. The loss matters least at 1.32 eV, where ε is −6.6 + 2.9i across c and 7.1 + 1.8i along c. Its lower end is set by the negative ε₁, and just beyond it ε is −12 + 12i across c. Its upper end is set by the positive ε₁, and just beyond it ε is 4.8 + 4.9i along c.", "The remaining notes are on the crystal's structure and ground state.", "The crystal comes out as a metal with its U, which suits insulators: a U favours moments, and an order of charges or orbitals that would open a gap can be missed."]}, "run_times": {"this_property": ["r²SCAN+U+rVV10 single point with independent-particle optics (10 atoms, 7×7×7 k-mesh, 129 bands, k·p interpolation between the k-points): 87 s on 4 vCPUs (Intel Xeon)."]}}